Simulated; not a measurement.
{"material": "an amorphous solid of 6.2% H, 49.5% N, 44.3% Si by atoms, at 2.8 g/cm³", "nominal_atomic_percent": {"H": 6.2, "N": 49.5, "Si": 44.3}, "how_its_cells_were_made": "Learned potentials (NEPs) cooled 6 melts of about 106 atoms (starting temperature 4000 K) at 8.8 to 140 K/ps, at the stated density. Of several coolings of each, the amorphous one of lowest energy was annealed by the learned potential PET-MAD. The amorphous ones were 1 from NEP89 and 5 from the NEP fitted to PBEsol. VASP, in r²SCAN+rVV10 without spin, then relaxed each glass's atoms at 0 K. Springs hindered gas molecules from forming while it was hot. The density is an input. So fast a quench leaves far more dangling bonds than a real film has, and the composition may really crystallise or unmix.", "cell": "Number 2 of 6. One cell's values scatter about the glass's.", "atoms_in_the_cell": {"H": 6, "N": 52, "Si": 47}, "structure": {"method": "A learned potential's quench, last relaxed in r²SCAN+rVV10 by our DFT code.", "cubic_cell_side_angstrom": 10.681, "positions_angstrom": {"H": [[7.31, 7.3, 9.53], [4.02, 2.05, 4.91], [7.77, 8.41, 3.0], [4.83, 3.05, 2.09], [1.16, 7.91, 5.54], [0.23, 9.63, 7.33]], "N": [[0.78, 7.41, 1.17], [10.17, 3.54, 9.46], [4.49, 2.11, 2.18], [10.23, 4.71, 1.56], [9.97, 8.94, 9.85], [3.69, 4.32, 6.52], [8.23, 10.2, 1.13], [1.56, 5.42, 4.97], [5.79, 10.39, 2.57], [3.37, 8.37, 1.92], [3.72, 3.71, 10.67], [2.52, 10.02, 8.6], [1.67, 2.09, 0.57], [4.3, 6.04, 0.47], [6.37, 4.18, 1.23], [2.18, 5.34, 2.22], [9.57, 6.2, 10.07], [1.07, 4.78, 7.53], [2.23, 1.27, 3.19], [5.9, 5.86, 5.85], [8.05, 0.24, 3.76], [7.06, 8.64, 6.39], [9.52, 8.88, 5.11], [8.35, 2.43, 2.09], [5.85, 8.2, 1.39], [3.81, 0.39, 0.56], [7.62, 5.24, 7.99], [1.87, 2.3, 8.47], [4.3, 9.03, 6.86], [10.47, 0.73, 2.11], [5.8, 0.33, 7.87], [7.63, 3.37, 5.86], [9.18, 7.61, 7.66], [0.99, 7.43, 8.93], [5.17, 7.93, 4.19], [10.05, 3.81, 4.19], [3.89, 8.54, 9.92], [5.39, 10.54, 5.24], [1.04, 9.32, 3.31], [1.66, 2.79, 5.52], [6.38, 1.5, 0.11], [1.51, 10.02, 0.6], [10.51, 0.86, 4.75], [8.82, 6.07, 5.51], [1.57, 5.0, 10.14], [7.67, 10.18, 9.09], [3.26, 6.7, 7.85], [9.84, 0.96, 10.18], [8.27, 0.5, 6.46], [10.04, 2.66, 6.86], [7.82, 2.18, 8.54], [10.56, 6.71, 3.57]], "Si": [[10.67, 7.51, 10.37], [4.59, 5.66, 7.17], [5.25, 6.11, 4.22], [1.68, 8.78, 1.79], [8.9, 10.16, 10.22], [6.71, 0.97, 9.15], [7.39, 2.85, 0.71], [0.79, 0.36, 3.43], [0.01, 2.51, 5.26], [8.79, 0.75, 2.28], [0.28, 8.22, 4.39], [8.38, 6.56, 8.82], [6.35, 0.68, 4.1], [8.57, 7.78, 6.07], [5.26, 0.87, 1.25], [6.79, 4.68, 2.95], [8.96, 2.43, 9.79], [6.05, 4.49, 8.48], [2.95, 9.97, 10.24], [2.33, 3.0, 9.95], [5.24, 4.63, 10.65], [9.09, 3.92, 2.72], [4.42, 7.72, 0.59], [7.24, 10.09, 7.4], [4.47, 0.31, 6.75], [2.11, 0.61, 7.4], [9.1, 10.58, 5.08], [4.82, 8.78, 2.74], [0.56, 6.02, 2.18], [4.85, 2.96, 6.66], [2.05, 4.35, 6.19], [10.39, 5.46, 4.76], [10.51, 8.53, 8.23], [5.47, 8.84, 5.65], [0.45, 3.23, 8.05], [3.46, 8.48, 8.21], [2.94, 1.52, 1.62], [2.88, 5.01, 3.8], [10.43, 4.8, 10.52], [7.54, 5.1, 6.25], [2.87, 5.13, 0.67], [8.37, 2.2, 6.92], [1.79, 6.0, 8.52], [0.5, 0.79, 0.57], [2.82, 2.57, 4.23], [6.26, 3.01, 4.72], [7.12, 9.2, 1.95]]}}, "density": {"method": "It's an input.", "g_per_cm3": 2.8}, "pressure": {"method": "The static pressure at that density, in r²SCAN+rVV10 by our DFT code.", "known_error": "It was within 1.5 GPa of VASP's in 19 films. It depends on the quench, and isn't a prediction of a deposited film's stress.", "gpa": -0.7}, "thermal_conductivity": {"method": "Calculated by the harmonic theory of Allen and Feldman, in r²SCAN+rVV10 without spin, by our plane-wave PAW DFT code. That relaxed the cell's atoms again at its volume, to 0.003 eV/Å, and found its force constants by perturbation theory, at 500 eV and the k-point (¼, ¼, ¼). They were interpolated to 4×4×4 wavevectors, with the long-ranged forces of the Born charges. A mode's diffusivity sums its couplings to the others by the heat flux, and we gave that sum's delta function a Gaussian's standard deviation of 1.7 meV, which is four spacings of the lower half of the modes. The modes have Bose–Einstein statistics, and the structure is frozen at every temperature. Anharmonicity, the long free paths of sound waves, any electrons' heat and a film's interfaces are left out.", "known_error": "It failed its check, and can read far too low. For 17 films of silicon nitride, silicon and carbon at room temperature, it gave a median 0.7 of the measured value, and 0.4 to 1.0 for eight in ten. It told them apart no better than one constant does. Hydrogenated silicon came out at a third of the measured value, and a bulk diamond-like carbon at under a tenth. Three carbon films read 0.8 to 1.5 at room temperature, and 0.4 to 0.9 at 100 K.", "cautions": ["Some of these results are doubtful; see the notes after them."], "at_300_k_w_per_m_k": 1.23, "along_x_y_and_z_at_300_k_w_per_m_k": [1.16, 1.2, 1.32], "by_temperature_w_per_m_k": {"100 K": 0.469, "150 K": 0.748, "200 K": 0.958, "250 K": 1.11, "300 K": 1.23, "400 K": 1.38, "500 K": 1.47, "600 K": 1.52}, "notes_on_the_results": {"cautions": ["In this cell, halving or doubling the Gaussian changes the value at 100 K by 17%."]}}, "dielectric_response": {"method": "Perturbation theory in r²SCAN+rVV10 by our DFT code, on a shifted 2×2×2 mesh, with the ions' part from the harmonic modes at Γ. One soft mode can dominate that part in a cell.", "known_error": "These weren't checked against measurements, and defect levels in a quenched cell's gap can inflate them. In 16 cells the electronic constant was a median 7% above that of a method in VASP, and the static one 11%.", "electronic_dielectric_constant": 5.53, "static_dielectric_constant": 10.2, "mean_born_charges_e": {"H": -0.26, "N": -2.61, "Si": 2.92}}, "run_times": ["r²SCAN+rVV10 relaxation, perturbation theory with a field and Allen–Feldman sums in our DFT code (105 atoms): 927 s on 16 vCPUs (Intel Xeon)."]}